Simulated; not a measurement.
{"formula": "La2MgGeO6", "space_group": "R-3", "property": "surface energy and band edges", "of": {"face": "(1 1 -2 0)", "termination": "O, with O at 0.12 Å and O at 0.96 Å beneath it as cut"}, "method": {"name": "r²SCAN on a slab, with HSE06 for the band edges that are marked so", "program": "dft", "known_error": "In our tests on ten faces, ionisation energies were on average 0.4 eV off in HSE06 and 0.8 in r²SCAN, and up to 1.1 and 1.7 too low (MgO), and seven faces' affinities 0.3 and 0.4 eV off on average, and up to 0.9 and 1.2; the surface energy is untested."}, "notes": ["The band edges are the crystal's own, and leave out the face's states in the gap.", "The cut parts a slightly buckled plane of atoms, and a face that ends in the whole plane can have very different values.", "The cut breaks 28.2 La–O (2.44 to 3.08 Å), 4.7 Ge–O (1.89 Å) and 4.7 Mg–O (2.04 Å) bonds per nm², for the two new faces together.", "The slab is bare and stoichiometric. A learned potential (PET-OMat) chose its cut and starting positions, from which r²SCAN relaxed it, with its middle held. A reconstruction may have been missed.", "The remaining notes are on the crystal's structure and ground state.", "The gap in r²SCAN is typically 20 to 30% too narrow, by our tests."], "caution": "Some of these results are doubtful; see the notes after them.", "values": {"surface_energy_J_per_m2": 1.28, "ionisation_energy_eV": 6.65, "electron_affinity_eV": 1.77, "ionisation_energy_hse06_eV": 7.38, "electron_affinity_hse06_eV": 1.39, "gap_at_face_eV": 3.81, "filled_surface_states_above_valence_top_eV": 0.3, "empty_surface_states_below_conduction_bottom_eV": 0.77, "tensile_surface_stress_averaged_over_directions_N_per_m": 1.3, "outer_atoms_move_out_from_slab_middle_A": {"O": -0.27}}, "structure": {"cell": {"a": 5.521, "c": 13.334}, "sites": [["La", "6c", 0, 0, 0.2506], ["Mg", "3a", 0, 0, 0], ["Ge", "3b", 0, 0, 0.5], ["O", "18f", 0.0148, 0.4494, 0.2477]], "relaxed_in": "r²SCAN", "starting_structure": "a measured one from the Crystallography Open Database", "slab": {"atoms": 60, "thickness_A": 16.6, "surface_cell": {"a": 5.47, "b": 7.77, "gamma": 90.8}}}, "ground_state": {"method": "r²SCAN", "program": "dft", "energy_above_hull_meV_per_atom": 0, "magnetic_order": "none"}, "notes_on_the_results": {"notes": ["The surface stress isn't converged with thickness: a thinner slab gives 0.5 N/m.", "The remaining notes are on the crystal's structure and ground state.", "The crystal's relaxation began in space group R3 with 10 atoms in the primitive cell, and ended within 0.03 Å of the higher symmetry of space group R-3."]}, "run_times": {"this_property": ["The learned potential PET-OMat, first guess at the structure, which DFT may not use (10 atoms): 7 s on 4 vCPUs (Intel Xeon).", "The learned potential PET-OMat, screening and relaxations of candidate slabs, 3 runs (at most 128 atoms): from 73 s (1 face) to 9.6 min (13 faces) on 16 vCPUs, summing to 13 min.", "r²SCAN relaxation in a fixed cell, 2 runs (40 atoms, 9 k-points, cell with vacuum): 49 s (7 steps) and 69 s (9 steps) on 4 vCPUs.", "r²SCAN relaxation in a fixed cell, 4 runs (cell with vacuum): from 29 s (60 atoms, 6 k-points, 7 steps) to 70 s (100 atoms, 6 k-points, 7 steps) on 16 vCPUs (AMD EPYC), summing to 2.8 min.", "r²SCAN single point, 3 runs: from 13 s (10 atoms, 108 k-points) to 31 s (40 atoms, 12 k-points, cell with vacuum) on 4 vCPUs, summing to 57 s.", "r²SCAN single point, 9 runs: from 7 s (40 atoms, 6 k-points, cell with vacuum) to 50 s (100 atoms, 12 k-points, cell with vacuum) on 16 vCPUs (AMD EPYC), summing to 2.9 min.", "r²SCAN single point with band energies, 3 runs (12 k-points, cell with vacuum): from 62 s (60 atoms, bands at 29 k-points) to 2.3 min (100 atoms, bands at 22 k-points) on 16 vCPUs (AMD EPYC), summing to 4.5 min.", "r²SCAN single point with band energies, 2 runs (10 atoms, bands at 1 k-point): 5 s (50 k-points) and 6 s (4×4×4 k-mesh) on 4 vCPUs (AMD EPYC).", "HSE06 single point with band energies (10 atoms, 50 k-points, bands at 3 k-points): 26 s on 16 vCPUs (Intel Xeon).", "HSE06 single point, 3 runs (6 k-points, cell with vacuum): from 47 s (40 atoms) to 99 s (60 atoms) on 16 vCPUs (AMD EPYC), summing to 3.3 min.", "Together these used 7.2 vCPU-hours.", "These runs were for 3 cuts of its faces together."]}}